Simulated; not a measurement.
{"property": "adsorption energy", "adsorbate": "NF3", "adsorbate_name": "nitrogen trifluoride", "adsorbate_formula": "F3N", "surface": "bare Rh(111)", "series": ["Adsorption of fluorinating gases on bare Rh(111), changing the gas", "Adsorption of the compounds MF3 on bare Rh(111), changing the central atom M", "Adsorption of NF3 on the close-packed faces of bare metals, changing the metal"], "definition": "The energy of the slab with one adsorbate, less those of the relaxed clean slab and the free adsorbate, so that a negative one means binding. It has no zero-point, thermal or spin–orbit term.", "method": "Plane-wave PAW DFT, with a dipole correction and Gaussian smearing of 0.2 eV, extrapolated to none. r²SCAN+rVV10 relaxed the slabs at a cutoff of 570 eV with a shifted 2×2 mesh, and their energies are single points with a Γ-centred 3×3 mesh. rev-vdW-DF2 and vdW-DF2 each relaxed the lowest structure and its references again, with no search of its own (so a looser form may be lower in it) and with the slab scaled to its own lattice, at 510 eV (570 for vdW-DF2). The free adsorbate is in a box, at Γ with 0.01 eV of smearing. The DFT code's cutoffs are the middle of a smooth edge, and its single points have its search for lower electronic states. The slab's runs have no spin, though r²SCAN+rVV10 would lower the clean one's free energy at this smearing by 0.10 eV by making it magnetic, which is probably an artefact.", "slab": "The slab was cut from the bulk crystal, with 4 atomic layers. The lowest 2 are held at the bulk's places. Its cell has 64 Rh, and one adsorbate on one side, which is 1.01 per nm².", "search": "The learned potential PET-MAD with D3 and another learned potential proposed poses from 208 starts and 48 further moves. DFT took a few steps in 10 trials, and went on to relax 4. The search was for the whole molecule, and didn't look for its reactions, whose products may lie much lower. Starts were put in contact, so a barrier may lie between the gas and a structure here.", "known_errors": "Against 16 measured energies of NH₃ and small organic molecules on Cu, Ag, Au and Pt, r²SCAN+rVV10 failed our check. It missed them by 0.22 eV on average (31% of their mean), always binding too strongly, and changes between like cases by 0.22 eV (42%). The other methods' errors in the energies were 11% in rev-vdW-DF2, 34% in vdW-DF2 and 55% in RPBE (4 cases). None of those adsorbates had F. Against the RPA on its own structures, on Cu, Ru, Mo and TiN, r²SCAN+rVV10 bound molecules more strongly by 0.42 eV on average (44%, in 38 cases), and atoms and radicals by 0.45 eV (12%, in 17). rev-vdW-DF2 did so by 21% and 13%. In 70 random cases, two searches that were at least as thorough as this one differed by over 0.05 eV in five (by up to 1.2 eV, or about 50%), and in a sixth only one of them found a minimum with the molecule whole. So a lower structure is missed in a few per cent or more. In 25 cases, 1.3 to 2 times the area moved the energy by 0.02 eV on average (1%), and 0.19 at most. On ten metallic faces two more held layers moved CO's and O's energies by 0.06 eV on average (2%), and by 0.13 at most.", "adsorption_energy_eV": {"r²SCAN+rVV10": -0.61, "rev-vdW-DF2": -0.45, "vdW-DF2": null}, "why_null": {"vdW-DF2": "It didn't keep this form in that functional. It is split into N (bonded to the surface's Rh) and 3 × F (bonded to the surface's Rh). Within the adsorbate 3 F–N bonds opened."}, "agreement": "The 2 functionals agree on the sign. They span 0.16 eV, or 26% of r²SCAN+rVV10's value.", "lower_product_from_another_start": {"about": "So in r²SCAN+rVV10 the whole adsorbate is at best metastable. The barrier to this wasn't calculated and may be high, and other products may lie lower.", "binding": "It is split into N (bonded to the surface's Rh) and 3 × F (bonded to the surface's Rh). Within the adsorbate 3 F–N bonds opened.", "energy_from_the_same_zero_eV": {"r²SCAN+rVV10": -7.02, "rev-vdW-DF2": -6.25, "vdW-DF2": -6.51}}, "log10_of_the_desorption_rate_per_s": {"about": "Only an estimate, which takes the binding energy for the barrier. Its prefactor of 1e16 per second is assumed, and could be off by two or three powers of ten. Each 0.1 eV of error in the energy is about another, and r²SCAN+rVV10 mostly binds too strongly, so the true rate is probably higher, and may lie outside the range. A reaction may come first.", "150 °C": {"r²SCAN+rVV10": 9, "range_over_the_functionals": [9, 11]}, "300 °C": {"r²SCAN+rVV10": 11, "range_over_the_functionals": [11, 12]}}, "in_r²SCAN+rVV10": {"geometry": {"about": "A bond here is a distance within 0.4 Å of the sum of two covalent radii, or 0.3 Å with H.", "binding": "Its N is bonded to 1 Rh of the surface.", "bonds_to_the_surface": {"adsorbate N (which had bonds to 3 F) to surface Rh": {"ang": [1.98], "bond_index_ICOBI": [0.53]}}, "height_of_its_lowest_N_over_the_outermost_Rh_ang": 2.16, "its_most_changed_bonds_free_and_adsorbed_ang": {"F–N": [[1.381, 1.41], [1.381, 1.408], [1.381, 1.408]]}, "angles_free_and_adsorbed_deg": {"at its bonded N": [[101.6, 101.6, 101.6], [100.1, 100.1, 100.2]]}, "largest_move_in_the_slab_but_for_H_ang": {"Rh": 0.18}, "shortest_distance_to_its_periodic_images_ang": 8.91}, "parts_of_the_energy_eV": {"straining_the_slab": 0.14, "straining_the_adsorbate": 0.05, "joining_the_two_in_those_shapes": -0.8}, "rVV10's_term_within_the_whole_eV": -0.27, "bader_charges_e": {"net_on_the_adsorbate's_atoms": -0.16, "at_its_closest_bonds_before_and_after": {"adsorbate N (which had bonds to 3 F)": [0.88, 0.7], "surface Rh": [-0.06, 0.11]}}, "dipole_of_the_free_adsorbate_debye": 0.22, "work_function_clean_and_covered_eV": [5.23, 5.11], "d_band_centre_of_the_clean_site_from_the_fermi_level_eV": {"Rh": -1.91}, "vibrations": {"about": "Harmonic and unscaled. The slab is fixed. Modes against the surface are rough, and those under 100 cm⁻¹ aren't listed.", "free_per_cm": [1048, 856, 853, 647, 484, 484], "adsorbed_per_cm": [750, 648, 645, 612, 447, 447, 224, 223, 165], "change_of_zero_point_energy_on_adsorption_eV": -0.01}, "other_relaxed_structures": [{"binding": "No atom of it is within bonding distance of the surface, and it has no ordinary hydrogen bond.", "energy_from_the_same_zero_eV": -0.27}], "structure": {"about": "In Å, from the slab's nearest atom, with z along the outward normal.", "cell_ang": [[10.714, 0.0, 0.0], [-5.357, 9.279, 0.0], [0.0, 0.0, 23.0]], "adsorbate": ["N -0.01 0.01 1.98", "F 0.61 -1.07 2.64", "F 0.61 1.09 2.64", "F -1.26 0.01 2.64"], "nearest_atoms_of_the_slab": ["Rh 0.00 0.00 0.00", "Rh -2.70 0.00 -0.19", "Rh 1.35 2.34 -0.19", "Rh 1.35 -2.34 -0.19", "Rh -1.35 2.34 -0.19", "Rh -1.35 -2.33 -0.20", "Rh 2.70 0.00 -0.19", "Rh -1.33 0.77 -2.32", "Rh 1.33 0.76 -2.32", "Rh 0.00 -1.53 -2.32"]}}, "as_the_other_functionals_relaxed_it": {"rev-vdW-DF2": {"lattice_longer_by_percent": 0.6, "bond_from_its_N_to_Rh_ang": 1.95}}, "orbital_levels_from_the_vacuum_eV": {"about": "An empty level within 1.2 eV of the vacuum is left out.", "r²SCAN+rVV10": {"free_adsorbate": {"highest_filled": -9.03}}}, "runs_below": "They are those on the slab with its adsorbate, and any that ran out of memory. The references' had like inputs, and are left out with their warnings. The first steps were stopped after six on purpose, which the DFT code can call a failure.", "run_times": ["relaxations with a learned potential, and not DFT (68 atoms): 5 s on one shared H100.", "search for poses with the learned potential PET-MAD-S 1.6.0 and D3 (68 atoms): 975 s on 16 vCPUs (AMD EPYC).", "r²SCAN+rVV10 first steps from several poses in the DFT code, 3 runs (68 atoms): 306 to 510 s each on 8 vCPUs (AMD EPYC).", "r²SCAN+rVV10 relaxation, 2 runs (68 atoms): 104 to 539 s each on 8 vCPUs (AMD EPYC).", "r²SCAN+rVV10 forces at displaced structures, for vibrations, in the DFT code (68 atoms): 978 s on 8 vCPUs (AMD EPYC).", "r²SCAN+rVV10 single point, 4 runs (68 atoms): 256 to 1,077 s each on 8 vCPUs (AMD EPYC, Intel Xeon).", "rev-vdW-DF2 relaxation, 2 runs (68 atoms): 90 to 261 s each on 8 vCPUs (AMD EPYC, Intel Xeon).", "rev-vdW-DF2 single point, 2 runs (68 atoms): 111 to 249 s each on 8 vCPUs (Intel Xeon).", "vdW-DF2 relaxation, 2 runs (68 atoms): 442 to 1,803 s each on 8 vCPUs (Intel Xeon).", "vdW-DF2 single point, 2 runs (68 atoms): 80 to 212 s each on 8 vCPUs (AMD EPYC, Intel Xeon)."]}